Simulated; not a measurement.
{"formula": "Mg3Ru2PtSn3", "space_group": "P-62m", "property": "optical response and colour of a metal", "method": {"name": "r²SCAN", "program": "dft", "known_error": "In our tests on 21 metals, its reflectance near 633 nm missed the measured one by 4 percentage points in the median, but by 19 to 28 in copper, TiN and AuAl₂, and in an earlier test by 38 in VN."}, "notes": ["The spectrum is that of independent particles, without local fields or spin–orbit coupling. The free electrons' damping isn't calculated, but taken as 0.1 eV. The transitions between bands are smeared by 0.1 eV, and their lifetimes, which would smooth peaks and dips, are left out.", "A reflectance is a flat surface's at normal incidence, and the colour is that of its mirror reflection in daylight. They and ε are means over polarisations. The film is free-standing and has that mean ε, and the sunlight is AM1.5G. The sphere is far smaller than the wavelength, and a value for a range is a mean over photon energy. The dip is the lowest clear local minimum from 390 to 750 nm, and its place is only rough.", "The lowest plasmon is taken as the first energy at which ε₁ rises through zero with an ε₂ under 2, or under 5 if that zero is sharp. The strongest peak of energy loss can lie far higher. Over 8 eV ε₁ often grazes zero, so the plasmon can be many eV wide, and another zero could have counted. Its energy hasn't been tested against measurement."], "values": {"unscreened_plasma_energy_of_free_electrons_eV": 3.62, "least_unscreened_plasma_energy_over_polarisations_eV": 3.27, "polarisation_of_plasmon_and_onset": "across c", "lowest_plasmon_eV": 16.45, "interband_onset_eV": null, "reflectance_percent": {"450 nm": 41, "550 nm": 43, "633 nm": 46, "650 nm": 47}, "permittivity_at_633_nm": {"ε1": 1.7, "ε2": 14}, "dip_in_reflectance": {"wavelength_nm": 480, "reflectance_percent": 40}, "interband_ε2": {"0.5 eV": 42, "0.75 eV": 62, "1 eV": 32, "1.25 eV": 19, "1.5 eV": 18, "2 eV": 14, "3 eV": 13, "5 eV": 11}, "colour_CIELAB": {"L*": 72, "a*": 2, "b*": 3, "C*": 4}, "sunlight_absorbed_by_an_opaque_piece_percent": 47, "daylight_through_a_10_nm_film_percent": 33, "width_of_hyperbolic_range_eV": 0.0, "absorption_of_a_small_sphere_in_water_um2_per_um3": {"400 to 700 nm": 15, "700 to 1350 nm": 6.7}, "mean_interband_ε2_from_800_to_2500_nm": 36}, "structure": {"cell": {"a": 7.468, "c": 3.303}, "sites": [["Mg", "3f", 0.2738, 0, 0], ["Ru", "2c", "1/3", "2/3", 0], ["Pt", "1b", 0, 0, 0.5], ["Sn", "3g", 0.6167, 0, 0.5]], "relaxed_in": "r²SCAN", "starting_structure": "a calculated one from the Alexandria database"}, "ground_state": {"method": "r²SCAN", "program": "dft", "energy_above_hull_meV_per_atom": 80, "magnetic_order": "none"}, "notes_on_the_results": {"notes": ["The free electrons' plasma energy is 3.62 eV (3.8 across c and 3.3 along c). The plasmon is given for light polarised across c, where the crystal conducts best. That polarisation's ε₁ first rises through zero at 0.57 eV, but with an ε₂ of 65 that is too damped to count as a plasmon. The lowest zero that is sharp, or has little loss, is the plasmon at 16.45 eV.", "Up to 8 eV, the mean ε₂ of the transitions between bands has local peaks of 62 at 0.8 eV and 15 at 4.4 eV. For light polarised across c, the ε₂ of the transitions between bands is already over 1 at 0.3 eV, the lowest energy that is looked at, so no onset is given. A clear window, in which it stays under 1 just above the plasmon, is looked for only where the plasmon lies under 5 eV.", "The absorption of a small sphere of it in water has no strong, clear peak between 0.5 and 5 eV, but rises to 47 μm² per μm³ by 5 eV. The sphere's plasmon needs ε₁ near −3.5 and a small ε₂.", "From 1.02 eV to 1.73 eV, ε₁ is negative for one polarisation and positive for another, and that is the widest of several such stretches. But to count as hyperbolic it has to be larger in size than ε₂ in both, and no such range is 0.05 eV wide. Within that stretch it comes nearest at 1.20 eV, where ε is −16 + 18i across c and 5.7 + 25i along c."]}, "run_times": {"this_property": ["r²SCAN single point with independent-particle optics (9 atoms, 468 k-points, 126 bands, k·p interpolation between the k-points): 71 s on 4 vCPUs (AMD EPYC)."]}}